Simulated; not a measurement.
{"film": "amorphous InGaZnO₄", "defect": "one added Cl", "series": "Added Cl atoms in amorphous InGaZnO₄, from site to site", "method": "Plane-wave PAW DFT in our DFT code, at the one k-point (¼, ¼, ¼) and at the film's own fixed lattice. r²SCAN found the structures, with the middle of a smooth cutoff at 330 eV in the searches and then at 540 eV. HSE06, DD-PBE0 and HISS are single points at those structures, at 510 eV. DD-PBE0 has 1/ε∞ = 0.276 of exact exchange, by the film's calculated ε∞, and HISS is a double range-separated hybrid. An even number of electrons was relaxed without spin, and then tested for a lower magnetic state in r²SCAN, but not in the hybrids. \"HSE06, relaxed\" is no single point, but has each structure converged again in HSE06. At each charge DFT relaxed starting structures about the site. Where a first round of those gave a form of the wanted sort, with an even number of electrons, a learned potential proposed more. The lowest form of that sort was taken, which needn't be the lowest in the cell. Where hops were searched, it then settled, step by step, into any lower minimum that it reaches with its charge kept, either over less than 0.2 eV or, if that minimum is no hop away, by a way no higher than its lowest hop. The film wasn't annealed about it. Only the ion Cl⁻ was searched, between the film's atoms or in the place of an O that it pushes out. The first starts lay within about 3.5 Å of the chosen O, and were followed wherever they relaxed to. A formation energy has the Fermi level at the same method's conduction edge, counts Cl from ½Cl₂ at rest, and has Kumagai and Oba's correction for a charge's images. The edges are from a 2×2×2 mesh through Γ. Electrons that spread over more than a quarter of the atoms are the band's, and give no value. Atoms' charges and spins, lengths and harmonic wavenumbers are r²SCAN's, the last with all but the defect's own atoms held. A free energy adds the ideal gases, those atoms' modes and an O₂'s spin states, less the chosen O's three modes for each O of the film that those atoms include or replace, and no other change in the film's vibrations or edges. To see whether the glass itself had relaxed, each of r²SCAN's forms was undone and relaxed, which can miss a gain. A form one hop away wasn't, and may include one. It's the end of a hop that was recorded, and others may end lower. In, Ga and Zn count as bonded to O, F or N within 2.65, 2.35 and 2.5 Å, and to Cl within 0.35 more. Two anions are bonded within 2.1 Å, or 2.3 with Cl. A metal's count of O leaves out an added O₂. Its bond to O is broken or made if it passes that length by 0.15 Å on both sides. Coordinates are in Å from the middle of the defect's anions, or from the O that has most of a lone hole, as are a form's distances to the chosen site and to other forms. The film's change leaves out any atom that is added or taken out, with its bonds.", "film's_making": "The film is modelled by 8 cubic, periodic and stoichiometric cells of 168 atoms, with no surface and no hydrogen of their own. A learned potential cooled each from a melt, at 10 K/ps from 1,900 to 700 K, at no pressure. r²SCAN relaxed the cells to zero pressure, though a cube keeps a shear stress of about 1 GPa, and aged them: it put a vacancy (neutral, and +2) or a proton at each O, or a hydride beside each metal atom, relaxed, undid that and relaxed again, and kept any form that was over 0.04 eV lower with no O–O or metal–metal bond. A wider search can still find lower ones. A sputtered or ALD film isn't made so, and its structure may differ.", "known_errors": "At 30 sites of ten such defects in three compositions, r²SCAN's search was repeated with up to twice the starts and other random shakes. Of their 55 forms, 51 kept their energy within 0.05 eV. The other four differed by 0.3 to 0.5 eV (20 to 35% of r²SCAN's mean gap), two each way, so a search can miss a lower form. In cells four times as large, relaxed again in r²SCAN at the lower cutoff and with no new search, 55 formation energies moved by 0.13 eV, and 39 levels by 0.12 (root mean squares; both about 9% of that gap). Those of charged added O, of two holes and of two trapped electrons moved by up to 0.5. At the same structures, 16 r²SCAN levels differed in VASP by 0.04 eV, and 47 formation energies by 0.08 (root mean squares; 3 and 6% of that gap).", "lab_check": "No energy or level of this defect in an amorphous film was compared with a measurement, so those and their trends with composition are unchecked. In crystals, the enthalpies of making ZnCl₂, GaCl₃ and InCl₃ from their metals' oxides and Cl₂, with O₂ given off, were compared with measured ones, at 298 K and with r²SCAN's harmonic modes. HSE06's were 0.06 eV off for each Cl (a root mean square; 25% of these small enthalpies), within our bar of 0.2 eV, r²SCAN's 28%, DD-PBE0's 24% and HISS's 9%. HSE06's changes between metals were off by 12% of the measured changes, within our bar of 50%. None has dispersion, which would lower these open crystals, so errors may cancel there. HSE06's gap of amorphous InGaZnO₄ is 21% under measured ones, and DD-PBE0's and HISS's are 8 to 9% over.", "cell": {"atoms": "In24 Ga24 Zn24 O96", "side_Å": 12.96, "film's_density_g/cm³": 5.84}, "site": "cell 4, site 162, an O that was chosen at random, apart from its cell's others", "cell's_gap_eV": {"r²SCAN": 1.54, "HSE06": 2.65, "DD-PBE0": 3.6, "HISS": 3.55, "HSE06, relaxed": 2.73}, "calculated_static_permittivity_in_the_correction": 13.1, "charges": [{"charge": "−1", "starting_structures": "45", "it_is": "a chloride ion", "its_anions": [{"atom": "Cl", "its_metals_(and_how_many_O_each_has)": "In at 2.57 Å (4 O), In at 2.71 Å (4 O), In at 2.99 Å (5 O)", "Bader_charge_e": -0.66}], "from_the_chosen_site_Å": 5.35, "film's_change": {"furthest_move": "O by 0.70 Å", "move_over_0.5_Å": "1 O", "bonds_broken": "1 In–O"}, "atoms_within_3.5_Å_xyz": "Cl 0.00 0.00 0.00; In -2.34 1.05 0.22; In 1.39 0.56 -2.25; O 0.39 -0.94 2.75; O -1.17 2.66 0.66; In 0.74 -2.63 -1.21; O -0.36 -1.46 -2.66; O 2.25 -1.21 -1.71; O -1.34 -2.83 -0.50; Ga -1.99 -1.79 -1.83; O -2.81 -0.08 -1.66; O -0.30 1.73 -2.77; O -2.68 0.10 2.08; O 2.00 -2.81 0.50; O 2.68 1.84 -1.28", "its_own_atoms'_wavenumbers_cm⁻¹": [232, 188, 148], "formation_energy_eV": {"r²SCAN": -1.13, "HSE06": -1.04, "DD-PBE0": -1.5, "HISS": -1.64, "HSE06, relaxed": -1.07}, "of_which_the_images'_correction_in_r²SCAN_eV": 0.11, "to_add_for_a_free_energy_eV": {"against": "1 bar of Cl₂", "100 °C": 0.34}}], "note_on_the_runs": "A run of rough relaxations has up to four, with the time of all and the steps of the longest.", "run_times": ["rough r²SCAN relaxations of a search, in our DFT code, 14 runs (168 to 169 atoms): 55 to 2,161 s each on 4 vCPUs (AMD EPYC, Intel Xeon).", "relaxations with a learned potential, and not DFT (169 atoms): 6 s on one shared H100.", "r²SCAN relaxation and single point, in our DFT code (169 atoms): 360 s on 8 vCPUs (AMD EPYC).", "single points in HSE06, DD-PBE0, HISS, with the search for lower states, in our DFT code (169 atoms): 42 s on one H100.", "HSE06 relaxation and single point, in our DFT code (169 atoms): 34 s on one H100.", "r²SCAN force constants by finite differences, in our DFT code, 2 runs (168 to 169 atoms): 210 to 221 s each on 8 vCPUs (AMD EPYC).", "the molecule Cl₂ in each method, with its modes, in our DFT code (2 atoms): 143 s on 8 vCPUs (AMD EPYC).", "r²SCAN relaxation and single point, in our DFT code (168 atoms): 13 s on one H200.", "single points in HSE06, DD-PBE0, HISS, with the search for lower states, in our DFT code (168 atoms): 51 s on one H200.", "HSE06 relaxation and single point, in our DFT code (168 atoms): 25 s on one H200.", "single points in r²SCAN, HSE06, DD-PBE0, HISS, with the search for lower states, in our DFT code (168 atoms): 118 s on one H200.", "single points in HSE06, with the search for lower states, in our DFT code (168 atoms): 38 s on one H200."]}